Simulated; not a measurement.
{"formula": "SrCu2O3", "space_group": "Cmmm", "property": "Bader charges", "method": {"name": "r²SCAN, with Bader's analysis of the density", "program": "our DFT code", "known_error": "In our tests on over 100 crystals, our DFT code's and VASP's mean charges of an element differed by 0.01 e in the median, and by about 0.3 e at most, in perchlorates, where our DFT code's match a calculation with all the electrons."}, "notes": ["Sites are numbered by element in the order of the structure's list, and are given only where an element's atoms differ by 0.05 e or more.", "A Bader charge is not an oxidation state: in a salt it's usually smaller, and in an alloy it also counts how the atoms share the space.", "Our own script averages the atoms' charges, and gives any maximum of the density on a bond between two like atoms of a non-metal or metalloid to those atoms.", "The remaining notes are on the crystal's structure and ground state.", "The measured crystal that matches it was made under high pressure, and may be only metastable at normal pressure.", "r²SCAN can choose the wrong magnetic order, or give one to a crystal that really has none."], "caution": "The crystal's structure or ground state is in some doubt; see the notes after the results.", "structure": {"cell": {"a": 3.92, "b": 11.526, "c": 3.504}, "sites": [["Sr", "2a", 0, 0, 0], ["Cu", "4j", 0, 0.3347, 0.5], ["O", "2c", 0.5, 0, 0.5], ["O", "4j", 0, 0.1703, 0.5]], "relaxed_in": "r²SCAN", "starting_structure": "a calculated one from the Materials Project"}, "values": {"mean_charges_e": {"Sr": 1.6, "Cu": 1.05, "O": -1.23}, "charges_of_unlike_sites_e": {"O1": -1.31, "O2": -1.19}, "mean_basin_volumes_Å3": {"Sr": 15.8, "Cu": 12.2, "O": 13.0}}, "ground_state": {"method": "r²SCAN", "program": "our DFT code", "energy_above_hull_meV_per_atom": 8, "magnetic_order": "antiferromagnetic"}, "notes_on_the_results": {"notes": ["The remaining notes are on the crystal's structure and ground state.", "The crystal's relaxation began in space group Pmmn with 12 atoms in the primitive cell, and ended within 0.03 Å of the higher symmetry of space group Cmmm.", "Without a U, the gap in r²SCAN of a compound with moments on an open d shell can be several times too narrow."]}, "run_times": {"this_property": ["Our DFT code, r²SCAN single point with Bader charges (24 atoms, 112 k-points, spin-polarised): 41 s on 16 vCPUs (Intel Xeon)."]}}